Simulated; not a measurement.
{"series": "the passivants of one O vacancy (at O231, a vacancy of O) in a stack of Si₄O₅N₂ on Si(001), by the passivant", "what_changes": "the passivant", "about": "These values are gathered from the members' own records, and the series may have further members that aren't given here. A pair of members is compared in the methods that have both. The methods disagree on it if two put it in opposite orders, each by more than any stated margin, and it's otherwise too close to tell if one is within that margin. Signs are counted likewise. A percentage is null where the mean size is within the margin. Agreement between methods doesn't show that they're right.", "quantities": [{"quantity": "the binding energy against the free atoms or radicals, in eV, with the Fermi level at mid-gap in Si", "methods_and_checks": ["Plane-wave PAW DFT, with waves that fade out about a cutoff of 510 eV and end at 561, the one k-point (¼, ¼, ¼) and 0.01 eV of Gaussian smearing. The meta-GGA r²SCAN and the screened hybrid HSE06 each relaxed all the atoms, at a fixed lattice. The learned potential PET-MAD proposed the forms. Each defect is in its lowest held charge, and a group such as OH is whole unless a note says otherwise. A layer's band edges are calculated apart, in the same functional on a k-mesh, and lined up by the potential at its inner atoms. They are the bulk material's, and lack a thin layer's confinement, though a monolayer's are those of the lone sheet. A crystal's have r²SCAN's shift from spin–orbit coupling, which nothing else has, and a glass's lie in the tails of its bands. Against 10 measured activation energies of H₂'s reaction with dangling bonds and of the H's loss, with zero-point terms, HSE06 was 0.35 eV off on average (16% of their size). That missed our marks, but beat predicting no change between like cases. The others' mean misses were: HISS 0.36 eV (17%), r²SCAN 0.39 eV (18%). At the Si and Ge of a channel, its barriers counted from H₂ in the gas were on average 0.33 eV too low (21%), and its energies to free an H atom 0.48 eV too high (18%). Some of the measured barriers count from H₂ dissolved in the oxide, which could move that first error by 0.1 eV (6%) either way. Those are all in Si, SiGe, SiC or SiO₂, and no other material's, passivant's or step's energy was checked. r²SCAN's anharmonic X–H stretches were on average 2.6% from 12 measured ones, some of them on free surfaces. That failed our check, as it did no better between like cases than predicting no change. Against 10 measured levels of dangling bonds at Si and SiC under SiO₂, HSE06 was 0.58 eV off on average (28% of the gap). That failed our check, as it did no better between like cases than predicting no change. On Si its +1/0 levels were on average 0.31 eV too low (28%), and its 0/−1 levels 0.13 eV too high (12%). On SiC those of a C adatom over a second-layer C, which may not be the measured centre, were 2.01 eV too high (62%). Against 46 measured levels of main-group defects in bulk crystals, placed in the middle of such stacks' channels, HSE06 gave a value for 43, and was 0.13 eV off on average (7% of the gap). That missed our marks, but beat predicting no change between like cases. Against 24 measured levels of transition metals placed likewise, HSE06 was 0.18 eV off on average (13% of the gap). That passed our check. Against 9 measured levels in insulators, which are less surely assigned, HSE06 gave a value for 7, and was 0.54 eV off on average (8% of the insulator's calculated gap), mostly too low. That missed our marks, but beat predicting no change between like cases. Against 36 measured valence offsets at insulators, HSE06 was 0.73 eV off on average (36% of their size), mostly too low. That missed our marks, but beat predicting no change between like cases. HSE06's isotropic hyperfine couplings were a median of 22% from 9 measured ones. That missed our marks, but beat predicting no change between like cases."], "members": [{"member": "2 F", "HSE06": 9.89, "HISS": 10.21, "r²SCAN": 10.36}, {"member": "2 H", "note": "In HSE06's charge +2 the passivant has left the vacancy's neighbours, and bonds only to N131 and N128. That charge's energies and levels are those of the open vacancy with the passivant beside it.", "HSE06": 4.66, "HISS": 4.81, "r²SCAN": 4.83}, {"member": "F", "note": "At mid-gap HSE06 has the charge 0 when bare, and +1 with the passivant. In HSE06's charge 0 the passivant has left the defect's own atoms, and bonds to Si115. In HSE06's charge −1 the passivant has left the defect's own atoms, and bonds to Si115. With the passivant: In HSE06's charge 0 the defect's rebonding has left Si106 short of a bond, about 4 Å away and 2.6 Å into the Si from interface 1, Si(001) under Si₄O₅N₂. In charge 0 an unpaired electron is centred there. A carrier on such an atom counts as staying at the defect, but the place given and the model of the images don't follow it there. ", "HSE06": 4.27, "HISS": 4.51, "r²SCAN": 4.43}, {"member": "H", "note": "At mid-gap HSE06 has the charge 0 when bare, and +1 with the passivant. In HSE06's charge +1 the passivant has left the vacancy's neighbours, and bonds only to N131. That charge's energies and levels are those of the open vacancy with the passivant beside it. In HSE06's charge 0 the passivant has left the defect's own atoms, and bonds to Si115. In HSE06's charge −1 the passivant has left the defect's own atoms, and bonds to Si115. With the passivant: In HSE06's charge 0 the defect's rebonding has left Si98 short of a bond, about 5 Å away and 3.7 Å into the Si from interface 1, Si(001) under Si₄O₅N₂. In charge 0 an unpaired electron is centred there. A carrier on such an atom counts as staying at the defect, but the place given and the model of the images don't follow it there. ", "HSE06": 1.97, "HISS": 1.99, "r²SCAN": 1.91}], "agreement": {"margin": 0.05, "all methods": {"on_each_member's_sign": {"agree": 4, "disagree": 0}, "on_each_pair's_order": {"agree": 6, "disagree": 0}}, "HISS against HSE06": {"on_each_member's_sign": {"agree": 4, "disagree": 0}, "on_each_pair's_order": {"agree": 6, "disagree": 0}, "mean_difference": 0.182, "mean_absolute_difference_as_percent_of_the_mean_size": 3.5, "mean_absolute_difference_in_changes_between_members_as_percent_of_their_mean_size": 4.1}, "r²SCAN against HSE06": {"on_each_member's_sign": {"agree": 4, "disagree": 0}, "on_each_pair's_order": {"agree": 6, "disagree": 0}, "mean_difference": 0.185, "mean_absolute_difference_as_percent_of_the_mean_size": 4.1, "mean_absolute_difference_in_changes_between_members_as_percent_of_their_mean_size": 6.6}}}, {"quantity": "the energy that passivation takes up, in eV, with atoms exchanged with their elements and the Fermi level at mid-gap in Si", "methods_and_checks": ["Plane-wave PAW DFT, with waves that fade out about a cutoff of 510 eV and end at 561, the one k-point (¼, ¼, ¼) and 0.01 eV of Gaussian smearing. The meta-GGA r²SCAN and the screened hybrid HSE06 each relaxed all the atoms, at a fixed lattice. The learned potential PET-MAD proposed the forms. Each defect is in its lowest held charge, and a group such as OH is whole unless a note says otherwise. A layer's band edges are calculated apart, in the same functional on a k-mesh, and lined up by the potential at its inner atoms. They are the bulk material's, and lack a thin layer's confinement, though a monolayer's are those of the lone sheet. A crystal's have r²SCAN's shift from spin–orbit coupling, which nothing else has, and a glass's lie in the tails of its bands. Against 10 measured activation energies of H₂'s reaction with dangling bonds and of the H's loss, with zero-point terms, HSE06 was 0.35 eV off on average (16% of their size). That missed our marks, but beat predicting no change between like cases. The others' mean misses were: HISS 0.36 eV (17%), r²SCAN 0.39 eV (18%). At the Si and Ge of a channel, its barriers counted from H₂ in the gas were on average 0.33 eV too low (21%), and its energies to free an H atom 0.48 eV too high (18%). Some of the measured barriers count from H₂ dissolved in the oxide, which could move that first error by 0.1 eV (6%) either way. Those are all in Si, SiGe, SiC or SiO₂, and no other material's, passivant's or step's energy was checked. r²SCAN's anharmonic X–H stretches were on average 2.6% from 12 measured ones, some of them on free surfaces. That failed our check, as it did no better between like cases than predicting no change. Against 10 measured levels of dangling bonds at Si and SiC under SiO₂, HSE06 was 0.58 eV off on average (28% of the gap). That failed our check, as it did no better between like cases than predicting no change. On Si its +1/0 levels were on average 0.31 eV too low (28%), and its 0/−1 levels 0.13 eV too high (12%). On SiC those of a C adatom over a second-layer C, which may not be the measured centre, were 2.01 eV too high (62%). Against 46 measured levels of main-group defects in bulk crystals, placed in the middle of such stacks' channels, HSE06 gave a value for 43, and was 0.13 eV off on average (7% of the gap). That missed our marks, but beat predicting no change between like cases. Against 24 measured levels of transition metals placed likewise, HSE06 was 0.18 eV off on average (13% of the gap). That passed our check. Against 9 measured levels in insulators, which are less surely assigned, HSE06 gave a value for 7, and was 0.54 eV off on average (8% of the insulator's calculated gap), mostly too low. That missed our marks, but beat predicting no change between like cases. Against 36 measured valence offsets at insulators, HSE06 was 0.73 eV off on average (36% of their size), mostly too low. That missed our marks, but beat predicting no change between like cases. HSE06's isotropic hyperfine couplings were a median of 22% from 9 measured ones. That missed our marks, but beat predicting no change between like cases."], "members": [{"member": "2 F", "HSE06": -8.34, "HISS": -8.91, "r²SCAN": -8.65}, {"member": "2 H", "note": "In HSE06's charge +2 the passivant has left the vacancy's neighbours, and bonds only to N131 and N128. That charge's energies and levels are those of the open vacancy with the passivant beside it.", "HSE06": -0.13, "HISS": -0.29, "r²SCAN": -0.16}, {"member": "F", "note": "At mid-gap HSE06 has the charge 0 when bare, and +1 with the passivant. In HSE06's charge 0 the passivant has left the defect's own atoms, and bonds to Si115. In HSE06's charge −1 the passivant has left the defect's own atoms, and bonds to Si115. With the passivant: In HSE06's charge 0 the defect's rebonding has left Si106 short of a bond, about 4 Å away and 2.6 Å into the Si from interface 1, Si(001) under Si₄O₅N₂. In charge 0 an unpaired electron is centred there. A carrier on such an atom counts as staying at the defect, but the place given and the model of the images don't follow it there. ", "HSE06": -3.49, "HISS": -3.86, "r²SCAN": -3.58}, {"member": "H", "note": "At mid-gap HSE06 has the charge 0 when bare, and +1 with the passivant. In HSE06's charge +1 the passivant has left the vacancy's neighbours, and bonds only to N131. That charge's energies and levels are those of the open vacancy with the passivant beside it. In HSE06's charge 0 the passivant has left the defect's own atoms, and bonds to Si115. In HSE06's charge −1 the passivant has left the defect's own atoms, and bonds to Si115. With the passivant: In HSE06's charge 0 the defect's rebonding has left Si98 short of a bond, about 5 Å away and 3.7 Å into the Si from interface 1, Si(001) under Si₄O₅N₂. In charge 0 an unpaired electron is centred there. A carrier on such an atom counts as staying at the defect, but the place given and the model of the images don't follow it there. ", "HSE06": 0.29, "HISS": 0.27, "r²SCAN": 0.42}], "agreement": {"margin": 0.05, "all methods": {"on_each_member's_sign": {"agree": 4, "disagree": 0}, "on_each_pair's_order": {"agree": 6, "disagree": 0}}, "HISS against HSE06": {"on_each_member's_sign": {"agree": 4, "disagree": 0}, "on_each_pair's_order": {"agree": 6, "disagree": 0}, "mean_difference": -0.28, "mean_absolute_difference_as_percent_of_the_mean_size": 9.1, "mean_absolute_difference_in_changes_between_members_as_percent_of_their_mean_size": 6.4}, "r²SCAN against HSE06": {"on_each_member's_sign": {"agree": 4, "disagree": 0}, "on_each_pair's_order": {"agree": 6, "disagree": 0}, "mean_difference": -0.075, "mean_absolute_difference_as_percent_of_the_mean_size": 4.6, "mean_absolute_difference_in_changes_between_members_as_percent_of_their_mean_size": 4.7}}}, {"quantity": "the level +1/0 with the passivant, in eV over the valence edge of Si"}, {"quantity": "the level +1/−1 with the passivant, in eV over the valence edge of Si"}, {"quantity": "the level 0/−1 with the passivant, in eV over the valence edge of Si"}]}